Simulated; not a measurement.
{"formula": "MnNpO4(OH)2", "space_group": "P-1", "property": "relaxed structure and formation energy", "method": {"name": "r²SCAN+U (U = 1.7 eV on Mn and 1 eV on Np)", "program": "dft", "known_error": "On 18 oxides and halides of Np and Pu in our tests, each left out of the fit of its elements' energies, it missed measured formation enthalpies by 0.04 eV per atom on average, but, partly against estimated enthalpies, it put some halides 0.05 to 0.27 too low."}, "notes": ["A learned potential took the relaxation's first steps, and DFT finished it. No distortion of lower symmetry was looked for, except any that an order of spins or orbitals brings, so the crystal may be unstable against one.", "The values with spin–orbit coupling rest on a further run, with no atom moved and the spins started along c. All the others leave it out.", "The hull is built from a list of measured and predicted phases of these elements, in the same method. Most of those were relaxed by a learned potential and then loosely by DFT, which in a few left the potential's cell as it was.", "The energies of the metals with a U, and of O₂, F₂ and Cl₂, each have a shift that is fitted to measured formation enthalpies.", "The formation energy leaves out zero-point energy, which matters with so much hydrogen.", "A label such as O1 counts that element's sites, in the structure's order.", "The formation energy is relative to Mn's fitted energy, Np's fitted energy, O₂'s fitted energy and H₂ molecules.", "Our list of phases has no other structure of this formula, so none was compared.", "Neptunium has no stable isotope, so this crystal is radioactive.", "The formation energy isn't corrected for spin–orbit coupling.", "In our tests on oxides, the gap in r²SCAN with a U missed measured ones by 0.5 eV on average, and was about as often too wide as too narrow.", "With spin–orbit coupling a gap in r²SCAN+U is usually too narrow, so it needn't be nearer the real one than the gap without.", "r²SCAN+U can choose the wrong magnetic order, or give one to a crystal that really has none."], "caution": "Some of these results are doubtful; see the notes after them.", "structure": {"cell": {"a": 4.944, "b": 5.013, "c": 5.53, "alpha": 64.32, "beta": 65.88, "gamma": 66.29}, "sites": [["Mn", "1a", 0, 0, 0], ["Np", "1h", 0.5, 0.5, 0.5], ["O", "2i", 0.0682, 0.7768, 0.7661], ["O", "2i", 0.2759, 0.5725, 0.2737], ["O", "2i", 0.3602, 0.1293, 0.7583], ["H", "2i", 0.1222, 0.2511, 0.2176]], "relaxed_in": "r²SCAN+U (U = 1.7 eV on Mn and 1 eV on Np)", "before_relaxation": {"source": "a calculated one from the Alexandria database", "space_group": "P-1", "cell": {"a": 5.095, "b": 5.13, "c": 5.589, "alpha": 64.22, "beta": 65.62, "gamma": 66.6}, "sites": [["Mn", "1a", 0, 0, 0], ["Np", "1h", 0.5, 0.5, 0.5], ["O", "2i", 0.081, 0.7742, 0.7629], ["O", "2i", 0.2743, 0.5825, 0.273], ["O", "2i", 0.3514, 0.143, 0.7576], ["H", "2i", 0.1033, 0.2585, 0.2211]]}}, "values": {"formation_energy_eV_per_atom": -1.917, "energy_above_hull_meV_per_atom": 100, "band_gap_eV": 1.13, "gap_is_direct": false, "least_direct_gap_eV": 1.21, "density_g_per_cm3": 5.97, "volume_Å3_per_atom": 10.84, "magnetic_order": "ferromagnetic", "kind_of_order_is_decided_in_this_method": true, "net_moment_μB_per_formula_unit": 4.0, "band_gap_with_spin_orbit_eV": 0.96, "dimensions_of_bonding": 3, "is_polar": false, "nearest_neighbours_Å": {"O–H": 0.97, "Np–O": 1.83, "Mn–O": 1.9}, "neighbours": {"Mn": "6 O (2 at 1.90, 2 at 1.91 and 2 at 2.30 Å) [MnO₆ octahedron, uneven bonds]", "Np": "6 O (2 at 1.83, 2 at 1.97 and 2 at 2.34 Å) [NpO₆ octahedron, uneven bonds]", "O1": "1 H at 0.97 Å, 1 Mn at 1.91 Å and 1 Np at 2.34 Å", "O2": "1 Np at 1.83 Å and 1 Mn at 2.30 Å", "O3": "1 Mn at 1.90 Å and 1 Np at 1.97 Å", "H": "1 O at 0.97 Å, facing 1 O at 2.21 Å (O–H···O 139°)"}, "shortest_distances_of_other_pairs_Å": {"Mn–Np": 3.66}, "lowest_mixture_of_other_formulas": [{"formula": "NpO3", "space_group": "I4/mcm", "share_of_atoms": 0.4, "formation_energy_eV_per_atom": -2.846, "structure_is_by_analogy": true}, {"formula": "H2O", "space_group": "Cmc2_1", "share_of_atoms": 0.3, "formation_energy_eV_per_atom": -1.094, "structure_is_from": "the Materials Project"}, {"formula": "MnO2", "space_group": "P4_2/mnm", "share_of_atoms": 0.3, "formation_energy_eV_per_atom": -1.836, "structure_is_from": "the Materials Project"}], "energy_above_that_mixture_meV_per_atom": 100}, "notes_on_the_results": {"notes": ["Through its 6 O, Mn shares corners with 6 Np. Through its 6 O, Np shares corners with 6 Mn.", "Occupations of the d and f shells' natural orbitals, out of 1 for each spin, with U = 1.7 eV on Mn and 1 eV on Np: Mn, majority 0.99 × 2, 0.98, 0.96, 0.45 and minority 0.26, 0.12, 0.09, 0.07, 0.06; Np, majority 0.60, 0.43, 0.29, 0.27, 0.24, 0.18, 0.00 and minority 0.54, 0.36, 0.25, 0.20, 0.16, 0.13, 0.00. These 5f orbitals are found without spin–orbit coupling, which would mix them, so the real states are combinations of them.", "The electrons with a U may settle in several states, and this is the lowest that a search found in this cell.", "The band gap is indirect, from the zone-boundary point k = (0.5, 0, 0.5) to the zone-boundary point k = (0, 0.5, 0). Both edges of the gap belong to the majority spin. The least direct gap within one spin lies at the zone-boundary point k = (0.5, 0, 0.5). Here k is in the reciprocal axes of the conventional cell."]}, "run_times": {"relaxation_and_ground_state": ["The learned potential PET-OMat, first guess at the structure, which DFT may not use (10 atoms): 8 s on 4 vCPUs (Intel Xeon).", "r²SCAN+U single point, 17 runs (spin-polarised): from 13 s (10 atoms, 48 k-points, light settings) to 38 s (20 atoms, 30 k-points, light settings) on 4 vCPUs (Intel Xeon), summing to 8.0 min.", "r²SCAN+U single point, 6 runs (spin-polarised): from 19 s (10 atoms, 80 k-points) to 2.2 min (40 atoms, 96 k-points) on 16 vCPUs, summing to 5.6 min.", "r²SCAN+U search for the lowest filling of the orbitals, 2 runs (10 atoms, 3×3×3 k-mesh, spin-polarised, light settings): 16 to 28 s each on 4 vCPUs (Intel Xeon).", "r²SCAN+U relaxation (10 atoms, 80 k-points, spin-polarised, 8 steps): 66 s on 16 vCPUs (Intel Xeon).", "r²SCAN+U single point with band energies, 2 runs (10 atoms, 384 k-points, spin-polarised): 54 s (bands at 301 k-points) and 56 s (bands at 30 k-points) on 16 vCPUs (Intel Xeon).", "r²SCAN+U single point with band energies (10 atoms, 60 k-points, bands at 19 k-points, spin-polarised): 30 s on 4 vCPUs (Intel Xeon).", "r²SCAN+U+SOC single point with band energies, 2 runs (10 atoms, 60 k-points): 30 s (bands at 19 k-points) and 1.7 min (with a search for the band edges over many further k-points) on 16 vCPUs (Intel Xeon).", "Together these used 3.5 vCPU-hours."]}}